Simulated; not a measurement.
{"formula": "BaSiO3", "space_group": "P-1", "property": "refractive index and optical absorption", "method": {"name": "r²SCAN by independent particles, moved to HSE06's gap, without excitons, local fields, phonons or spin–orbit coupling", "program": "dft", "known_error": "In our tests on 54 crystals with direct gaps over 1.2 eV, it missed the refractive index measured below the gap by 3% on average, while Abbe numbers were about a quarter too high, and absorption near the edge was often only half the measured."}, "notes": ["The remaining notes are on the crystal's structure and ground state.", "The gap in r²SCAN is typically 20 to 30% too narrow, by our tests."], "caution": "The crystal's structure or ground state is in some doubt; see the notes after the results.", "values": {"refractive_index_at_long_wavelengths": 1.67, "electronic_permittivity": 2.77, "refractive_index_at_589_nm": 1.68, "refractive_index_at_589_nm_by_polarisation": {"at 33° from b": 1.68, "nearly perpendicular to the ab plane": 1.68, "at 48° from a": 1.69}, "birefringence_at_long_wavelengths": 0.015, "birefringence_at_589_nm": 0.015, "abbe_number": 62, "onset_of_direct_absorption_at_1_per_μm_eV": 6.64, "onset_above_band_gap_eV": 0.7, "onset_of_direct_absorption_at_10_per_μm_eV": 7.55, "direct_absorption_at_589_nm_per_μm": 0, "efficiency_of_an_ideal_solar_cell_0.5_μm_thick_by_direct_absorption_percent": 0.0}, "measured": ["Measured on BaSiO3 (P212121): refractive index 1.67."], "structure": {"cell": {"a": 7.253, "b": 7.297, "c": 10.148, "alpha": 83.79, "beta": 69.52, "gamma": 75.51}, "sites": [["Ba", "2i", 0.1025, 0.4141, 0.1566], ["Ba", "2i", 0.249, 0.2607, 0.5067], ["Ba", "2i", 0.2701, 0.9133, 0.8454], ["Si", "2i", 0.1717, 0.8742, 0.2087], ["Si", "2i", 0.2662, 0.7685, 0.4748], ["Si", "2i", 0.4858, 0.4521, 0.7877], ["O", "2i", 0.0119, 0.2256, 0.7693], ["O", "2i", 0.107, 0.6405, 0.5521], ["O", "2i", 0.147, 0.057, 0.107], ["O", "2i", 0.185, 0.9243, 0.3603], ["O", "2i", 0.2523, 0.5188, 0.8811], ["O", "2i", 0.3312, 0.8799, 0.5727], ["O", "2i", 0.3916, 0.7233, 0.1322], ["O", "2i", 0.4081, 0.3708, 0.2422], ["O", "2i", 0.4819, 0.6391, 0.3644]], "relaxed_in": "r²SCAN", "starting_structure": "a calculated one from the Alexandria database"}, "ground_state": {"method": "r²SCAN", "program": "dft", "energy_above_hull_meV_per_atom": 28, "magnetic_order": "none"}, "notes_on_the_results": {"notes": ["Every transition is moved up by 1.01 eV, which makes the least direct gap 5.95 eV, as in HSE06. That is also its band gap, to within 0.02 eV.", "The transition across r²SCAN's least direct gap, at Γ, is weak: its Kane energy 2|p|²/m is 0.02 eV, as a mean over polarisations. The first transition at that point whose mean Kane energy is 1 eV or more lies 0.94 eV higher.", "Direct absorption that is under 1 per μm, but can still matter in a thick piece, begins at the least direct gap of 5.95 eV.", "Some polarisation reaches 1 per μm at 6.52 eV, and at 6.77 eV all of them do, a spread of 0.25 eV. The first polarisation lies at 21° from b and the last at 14° from c, 71° apart.", "Up to 13 eV, the mean ε₂, smoothed, has a peak of 3.1 at 10.5 eV.", "The onsets share the error of HSE06's gap. In our tests on crystals other than halides to which it gave 4 to 6 eV, HSE06 missed 14 measured band gaps by 0.4 eV on average, nearly always too narrow, and 28 edges of absorption by as much, either way.", "The remaining notes are on the crystal's structure and ground state.", "The crystal lies 28 meV per atom above another structure of this formula, one from the Materials Project in space group C2/c.", "Another structure of this formula, one from the Materials Project in space group P2_12_12_1, lies 13 meV per atom below the crystal."]}, "run_times": {"this_property": ["HSE06 single point with band energies (30 atoms, 12 k-points, bands at 7 k-points): 46 s on 16 vCPUs (AMD EPYC).", "r²SCAN single point with independent-particle optics, 2 runs (30 atoms, 48 k-points): 23 s (1 k-point for the optics, 91 empty bands) and 9.5 min (130 empty bands) on 16 vCPUs (AMD EPYC).", "Together these used 2.8 vCPU-hours."]}}